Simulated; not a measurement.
{"formula": "TmNiC2", "space_group": "Amm2", "property": "phonon-limited electrical resistivity", "method": {"name": "An attempt at harmonic phonons and their coupling to the electrons by linear response in r²SCAN, without spin–orbit coupling, and then at the Boltzmann equation, whose result our own script scales to the converged plasma energy", "program": "our DFT code", "known_error": "In our tests, several metals that have been made had an imaginary phonon in PBEsol, and of the 48 that didn't, three had one in r²SCAN."}, "notes": ["Our DFT code relaxed the crystal again in r²SCAN, where its volume is the same. Linear response gave its harmonic phonons and their coupling to the electrons, on a mesh that stands for a supercell 13 Å wide. The electrons' smearing of 0.4 eV, with which the phonons were calculated, can hide a weak charge-density wave. For the sums over the Fermi surface, the phonons and their coupling were interpolated onto a much denser mesh.", "The 4f moments of Tm, which would scatter the carriers too, are left out.", "The remaining notes are on the crystal's structure and ground state.", "Tm is calculated as trivalent, with its 4f electrons held in the core, so their moment and levels are left out. Its PAW file is pslibrary's, regenerated with an added f projector that was set by agreement with VASP."], "caution": "Some of these results are doubtful; see the notes after them.", "structure": {"cell": {"a": 3.496, "b": 4.463, "c": 5.932}, "sites": [["Tm", "2a", 0, 0, 0], ["Ni", "2b", 0.5, 0, 0.3909], ["C", "4e", 0.5, 0.1535, 0.7005]], "relaxed_in": "r²SCAN", "starting_structure": "a calculated one from the Materials Project"}, "values": {"resistivity_300K_microohm_cm": null}, "ground_state": {"method": "r²SCAN", "program": "our DFT code", "energy_above_hull_meV_per_atom": 0, "magnetic_order_without_4f_moments": "none"}, "notes_on_the_results": {"notes": ["No value is given. In r²SCAN it has an imaginary harmonic phonon, of 3.4i meV at q = (0.5, 0.5, 0) in the reciprocal axes of the cell that is given. The crystal may distort, or be held by its atoms' own motion, or the functional may be wrong. A mode this small can also come from too few k-points. In that phonon, Ni has 62% of the atoms' mean square displacement, C 19% and Tm 18%. That displacement is 82% along a and 14% along b. Of the mean square motion between Ni and its nearest neighbours (C), nearly all is across the bonds. There were 3 runs, in which the phonons' mesh, the k-points and the Fermi surface's mesh stood for supercells of the following widths. At 11, 33 and 89 Å, some phonons came out imaginary between the calculated wavevectors, and λ was 0.58. At 13, 39 and 105 Å, some phonons came out imaginary between the calculated wavevectors, and λ was 0.57. At 15, 30 and 104 Å, a calculated phonon was imaginary, at 3.4i meV. The last run that gave numbers is the one at 13, 39 and 105 Å.", "The run's numbers follow all the same. They may be far off.", "By the Boltzmann equation, phonons give a perfect crystal 68.3 μΩ cm at 300 K, as the inverse of its mean conductivity. It is 37.0 along a, 96.3 along b and 153 along c.", "Carriers, in r²SCAN: a plasma energy of 3.34 eV, 0.23 states per eV per atom at the Fermi level, and a root mean square speed of 0.46 × 10⁶ m/s. The plasma energy is a root mean square over directions. It is 4.83 along a, 2.56 along b and 1.88 along c.", "Scattering: λ = 0.57, and λ_tr = 0.76 with each collision counted by how much it turns the current. Half of λ_tr comes from phonons under 14.4 meV. The lifetime, by Drude's formula, is 6.44 fs.", "In μΩ cm, the resistivity is 1207 λ_tr over the square of the plasma energy in eV, times 0.89 for how fully 300 K excites the phonons, and times 0.92 for the rest: the current favours the states that scatter least, and the bands change within kT of the Fermi level. With only the temperature and the phonons' excitation changed, as in Ziman's formula, it rises by 0.390% per K at 300 K, and falls to 10.7 μΩ cm at 77 K, where that formula errs high. Half of the resistivity at 77 K comes from phonons under 7.8 meV.", "The mean free path, weighted by the current, is 4.48 nm. A square wire 8 nm wide along a, the best of three directions at right angles, would have 46.2 μΩ cm, if its walls scatter every electron diffusely. Wires in other directions may differ: in our two tests on cubic metals, they gave up to 7% more in NiAl, and about twice as much in ReO₃.", "By Drude's formula, the resistivity is scaled from the plasma energy on the Fermi surface's mesh to the converged one. The mean free path isn't scaled, and its change with the mesh isn't given. With an eighth of the points on the mesh for the Fermi surface, the resistivity comes out 4% lower, and changes by up to 4% along single directions, and the wire's differs by 3%. The full mesh's density of states is within 3% of the converged one. These numbers are from the run at 13, 39 and 105 Å. At q = (0, 0, 1), q = (0, 0.5, 0.5), q = (0.5, 0, 1) and q = (0.5, 0.5, 0.5) in the reciprocal axes of the cell that is given, where a distortion would double the primitive cell, the phonons are merely interpolated, so an instability there could be missed. The usual correction of the interpolated phonons, from a finer mesh of k-points, couldn't be had, so they are interpolated plainly, which can put λ a fifth or more off."]}, "run_times": {"this_property": ["Our DFT code, r²SCAN single point (4 atoms, 180 k-points): 3 s on 4 vCPUs (AMD EPYC).", "Our DFT code, r²SCAN relaxation (4 atoms, 900 k-points, 3 steps): 21 s on 4 vCPUs (Intel Xeon).", "Our DFT code, r²SCAN relaxation (4 atoms, 4,500 k-points, 3 steps): 19 s on 16 vCPUs (Intel Xeon).", "Our DFT code, r²SCAN DFPT electron–phonon coupling with its ground state, Boltzmann resistivity and Eliashberg equations, 2 runs (4 atoms, 972 k-points, 36-point q-mesh, 18,432-point fine k- and q-mesh): 8.8 to 36 min each on 60 vCPUs (Intel Xeon).", "Our DFT code, r²SCAN DFPT electron–phonon coupling with its ground state, Boltzmann resistivity and Eliashberg equations, stopped early after an imaginary phonon (4 atoms, 512 k-points, 64-point q-mesh): 97 s on 60 vCPUs (AMD EPYC).", "Together these used 46 vCPU-hours."]}}